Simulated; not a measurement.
{"property": "segregation of a dopant, solute or vacancy to a planar fault", "host": "Rh", "host_structure": "fcc", "fault": "intrinsic stacking fault on (1 1 1)", "guest": "Te on a site of Rh", "series": ["Guests on sites of Rh at the intrinsic stacking fault on (1 1 1) in fcc Rh"], "definition": "A segregation energy is that of the cell with the guest at a site, less that with it at the reference, 12.1 Å from the fault's middle. A negative one means that the fault binds the guest.", "method": "r²SCAN, with plane waves and PAW, in a fixed periodic cell of 132 sites, in which the faults lie 24 Å apart and the guest 9.3 Å from its images. The learned potential PET-MAD, which knows no charge, relaxed 15 starts, with the guest or its neighbours pushed off each site. r²SCAN relaxed every atom, from each ideal site, keeping each start's symmetry. The plane waves faded out smoothly about a cutoff of 450 eV, with Gaussian smearing of 0.2 eV, and energies are taken to zero width. It was relaxed on 4×4×1 k-points, and its energy is on 7×7×2. The DFT code's search for lower electronic states ran on each final structure, on the coarser mesh, and included magnetic ones. PBEsol and RPBE repeated the main sites as single points on r²SCAN's structures, at 360 and 360 eV. The structures were scaled by 0.995 for PBEsol and 1.014 for RPBE, which brings the pure host to that functional's own volume. There is no spin–orbit coupling, and no vibration or temperature. Neighbours are listed out to 3.28 Å, or to 1.22 times the nearest one's distance if that is more.", "known_errors": "No segregation energy has been checked directly. The changes that they imply in an intrinsic fault's energy missed their check against four measured alloys of Cu and Ag, with 5 to 10% of solute: all fell, as measured, but the median error was 75% (8 mJ/m²), and the three of Cu fell too far. Wider or longer cells, or denser k-meshes, moved the energies of ten substitutional solutes in nonmagnetic elemental metals by 0.005 eV (5%) on average, and at most by 0.02. Larger cells weren't tried in compounds. A search with three times the starts and no symmetry changed one of 13 cases drawn at random, none of them an interstitial, by over 0.01 eV. That was Ni in TiN, by 0.06, which can leave its site in several directions. A metal's expansion is an estimate, corrected by the finer mesh's stress and a guessed stiffness, and can differ by 0.05 Å from its relaxed structure's.", "segregation_energy_on_the_site_nearest_the_fault's_middle_eV": {"r2SCAN": -0.096, "PBEsol": -0.093, "RPBE": -0.087}, "agreement": "The methods agree on the sign. They span 0.009, or 10% of their mean size.", "sites": [{"height_ang": -1.11, "segregation_energy_eV": {"r2SCAN": -0.096, "PBEsol": -0.093, "RPBE": -0.087}, "r2SCAN": {"without_the_guest": {"stacking": "hexagonal", "neighbours_ang": "9 Rh at 2.687, 3 Rh at 2.702", "bader_charge_e": -0.01}, "neighbours_ang": "9 Rh at 2.727, 3 Rh at 2.743", "move_off_the_site_ang": 0.02, "bader_charge_e": 0.45, "segregation_on_the_coarser_mesh_eV": -0.132}}, {"height_ang": -3.3, "segregation_energy_eV": {"r2SCAN": -0.025, "PBEsol": -0.023, "RPBE": -0.019}, "r2SCAN": {"without_the_guest": {"stacking": "cubic", "neighbours_ang": "6 Rh at 2.684, 6 Rh at 2.688", "bader_charge_e": 0.01}, "neighbours_ang": "9 Rh at 2.723, 3 Rh at 2.741", "move_off_the_site_ang": 0.01, "bader_charge_e": 0.46, "segregation_on_the_coarser_mesh_eV": -0.035}}, {"height_ang": -5.49, "segregation_energy_eV": {"r2SCAN": 0.024}, "r2SCAN": {"without_the_guest": {"stacking": "cubic", "neighbours_ang": "3 Rh at 2.683, 9 Rh at 2.688", "bader_charge_e": 0.0}, "neighbours_ang": "6 Rh at 2.724, 6 Rh at 2.736", "move_off_the_site_ang": 0.0, "bader_charge_e": 0.44, "segregation_on_the_coarser_mesh_eV": 0.046}}, {"height_ang": -9.88, "segregation_energy_eV": {"r2SCAN": -0.014}, "r2SCAN": {"without_the_guest": {"stacking": "cubic", "neighbours_ang": "12 Rh at 2.688", "bader_charge_e": 0.0}, "neighbours_ang": "6 Rh at 2.723, 6 Rh at 2.736", "move_off_the_site_ang": 0.0, "bader_charge_e": 0.44, "segregation_on_the_coarser_mesh_eV": 0.011}}, {"height_ang": 12.07, "role": "the reference", "stands_at_eV": 0.0, "r2SCAN": {"without_the_guest": {"stacking": "cubic", "neighbours_ang": "12 Rh at 2.688", "bader_charge_e": 0.0}, "neighbours_ang": "6 Rh at 2.724, 6 Rh at 2.736", "move_off_the_site_ang": 0.0, "bader_charge_e": 0.44}}], "change_in_the_fault's_energy_for_each_percent_of_those_sites_mJ_per_m2": {"about": "It's an estimate for dilute guests spread at random, with no segregation. One part sums the energies on the 6 atomic planes of Rh nearest the fault, and is uncertain by about 2.2, from the reference alone. The other is from the fault's own stress, as each per cent changes the lattice by +0.149%, taken as alike along all axes.", "r2SCAN": -7.2, "its_parts": {"from_the_sites": -4.9, "from_the_lattice": -2.3}}, "relaxation_volume_at_the_reference_from_the_cell's_pressure_r2SCAN_ang3": 6.1, "clean_fault_r2SCAN": {"energy_mJ_per_m2": 248, "expansion_along_the_normal_ang": 0.0, "volume_for_each_site_ang3": 13.73}, "perfect_crystal_r2SCAN": {"space_group": "Fm-3m (225)", "unstrained_cell_to_which_the_indices_refer": {"a_ang": 3.801, "b_ang": 3.801, "c_ang": 3.801, "alpha": 90.0, "beta": 90.0, "gamma": 90.0}, "bulk_modulus_at_fixed_shape_and_sites_GPa": 281}, "structures_r2SCAN": {"about": "The atoms are those nearest the guest, in Å from it, with z along the fault's normal.", "cell_ang": [[8.063, -4.655, 0.0], [0.0, 9.311, 0.0], [0.0, 0.0, 24.144]], "at_a_height_of_-1.11_ang": ["Te 0.000 0.000 0.000", "Rh 1.374 0.793 2.216", "Rh 0.000 -1.587 2.216", "Rh -1.374 0.793 2.216", "Rh 1.356 2.367 -0.025", "Rh 2.728 -0.010 -0.025", "Rh -1.372 -2.358 -0.025", "Rh 1.372 -2.358 -0.025", "Rh -2.728 -0.010 -0.025", "Rh -1.356 2.367 -0.025", "Rh 1.362 0.786 -2.247", "Rh 0.000 -1.573 -2.247", "Rh -1.362 0.786 -2.247", "Rh -2.692 -1.554 2.205", "Rh 2.692 -1.554 2.205", "Rh 0.000 3.108 2.205", "Rh -2.691 -1.554 -2.226", "Rh 2.691 -1.554 -2.226", "Rh 0.000 3.107 -2.226", "Rh 0.000 0.000 4.395", "Rh 4.023 2.323 -0.021", "Rh 0.000 -4.646 -0.021", "Rh -4.023 2.323 -0.021", "Rh 1.345 -3.884 2.202", "Rh -2.691 3.107 2.202", "Rh 1.343 -3.887 -2.227", "Rh -2.695 3.106 -2.227", "Rh -1.345 -0.776 -4.418", "Rh 0.000 1.553 -4.418", "Rh 1.345 -0.776 -4.418"], "at_the_reference": ["Te 0.000 0.000 0.000", "Rh 1.362 2.359 0.000", "Rh 2.724 0.000 0.000", "Rh -1.362 -2.359 0.000", "Rh 1.362 -2.359 0.000", "Rh -2.724 0.000 0.000", "Rh -1.362 2.359 0.000", "Rh 1.363 0.787 -2.239", "Rh -1.363 -0.787 2.239", "Rh 1.363 -0.787 2.239", "Rh 0.000 -1.573 -2.239", "Rh 0.000 1.573 2.239", "Rh -1.363 0.787 -2.239", "Rh 2.689 1.553 2.203", "Rh -2.689 -1.553 -2.203", "Rh 0.000 -3.105 2.203", "Rh 2.689 -1.553 -2.203", "Rh -2.689 1.553 2.203", "Rh 0.000 3.105 -2.203", "Rh 4.032 2.328 0.000", "Rh 0.000 4.655 0.000", "Rh 4.032 -2.328 0.000", "Rh 2.696 -3.107 2.203", "Rh 1.342 -3.888 -2.203", "Rh -1.342 3.888 2.203", "Rh -2.696 3.107 -2.203", "Rh 1.344 0.776 4.408", "Rh -1.344 -0.776 -4.408", "Rh 0.000 -1.552 4.408", "Rh 1.344 -0.776 -4.408"]}, "run_times": ["r²SCAN relaxation of the perfect crystal, in the DFT code (1 atoms): 13 s on 8 vCPUs (AMD EPYC).", "r²SCAN relaxation of a fault, with single points of it and of the perfect crystal, in the DFT code (11 atoms): 267 s on 16 vCPUs (AMD EPYC).", "a search of a guest's sites and forms on the learned potential PET-MAD (132 atoms): 70 s on 16 vCPUs (AMD EPYC).", "r²SCAN runs of the wide cell without a guest, in the DFT code, 2 runs (132 atoms): 103 to 260 s each on 16 vCPUs (AMD EPYC).", "r²SCAN relaxation and single point of a guest at one site, in the DFT code, 5 runs (132 atoms): 1,779 to 2,991 s each on 16 vCPUs (AMD EPYC, Intel Xeon).", "PBEsol search for the perfect crystal's volume, in the DFT code (1 atoms): 7 s on 8 vCPUs (AMD EPYC).", "PBEsol single points on r²SCAN's structures, in the DFT code, 3 runs (132 atoms): 442 to 1,118 s each on 16 vCPUs (AMD EPYC, Intel Xeon).", "RPBE search for the perfect crystal's volume, in the DFT code (1 atoms): 8 s on 8 vCPUs (AMD EPYC).", "RPBE single points on r²SCAN's structures, in the DFT code, 3 runs (132 atoms): 436 to 997 s each on 16 vCPUs (AMD EPYC, Intel Xeon)."]}